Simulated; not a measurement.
{"formula": "RuRh5", "space_group": "Cmmm", "property": "orbital make-up of the electronic states", "method": {"name": "r²SCAN, with Löwdin's projections of the states", "program": "our DFT code", "known_error": "In our tests on 61 crystals, our DFT code and VASP agreed within 0.05 eV on a centre and 1 point on a share nine times in ten, but another choice of orbitals often changes a share by 10 to 60% of itself, and typically moves a centre by 0.1 eV, or by 0.3 for an early metal's d and 0.7 for a metal's p."}, "notes": ["Our DFT code projects the states on free atoms' orbitals, made orthogonal by Löwdin's method, and our own script averages over energy, so counts and shares are approximate.", "A shell's centre is the mean energy of the middle 80% of its filled states, over all its element's atoms, and its marks are the means around their 10% and 90% points. Its count includes its share of the bonds, so a formally empty shell has one too.", "Energies are from the Fermi level, and states are counted down to −12 eV. A shell may have gaps between its marks, so its centre is a mean and needn't be a level. Weight in a distant band can pull a mark far out, and the centre too.", "Densities of states are of both spins, and are converged to about 5%, except beside narrow peaks and in dips. Those at the Fermi level are averaged over about 0.1 eV, so beside a steep edge they take in its tail.", "The rest of the states lies in shells that aren't named, such as most elements' outer s, or in no orbital, as between the atoms. Most metals' empty p shells aren't projected on, so their neighbours' counts and shares take in part of that weight."], "structure": {"cell": {"a": 3.793, "b": 11.396, "c": 3.797}, "sites": [["Ru", "2a", 0, 0, 0], ["Rh", "2c", 0.5, 0, 0.5], ["Rh", "4i", 0, 0.3371, 0], ["Rh", "4j", 0, 0.1661, 0.5]], "relaxed_in": "r²SCAN", "starting_structure": "a calculated one from the Alexandria database"}, "values": {"filled_shells": {"Ru 4d": {"electrons_per_atom": 7.1, "centre_eV": -3.13, "lower_mark_eV": -5.7, "upper_mark_eV": -0.6}, "Rh 4d": {"electrons_per_atom": 8.1, "centre_eV": -3.2, "lower_mark_eV": -5.6, "upper_mark_eV": -0.8}}, "states_at_the_fermi_level_per_eV_per_atom": 1.1, "mean_states_per_eV_per_atom_in_ranges_from_the_fermi_level": {"−1.5 to 0 eV": 1.21, "−0.3 to 0 eV": 1.05, "0 to 0.3 eV": 1.18, "0 to 1.5 eV": 1.16}, "shares_at_the_fermi_level_percent": {"Rh 4d": 75, "Ru 4d": 20, "the rest": 5}, "states_at_the_fermi_level_per_eV_per_atom_of_its_element": {"Ru 4d": 1.31, "Rh 4d": 0.99}}, "ground_state": {"method": "r²SCAN", "program": "our DFT code", "energy_above_hull_meV_per_atom": 13, "magnetic_order": "none"}, "notes_on_the_results": {"notes": ["Within 1.5 eV of the Fermi level the density of states, per eV and atom and averaged over about 0.1 eV, is highest (1.76) at +0.60 eV. Within 1.5 eV of the Fermi level it is lowest (0.28) at the upper end of that range."]}, "run_times": {"this_property": ["Our DFT code, r²SCAN single point with density of states (6 atoms, 900 k-points, 5,508-point k-mesh for the density of states): 24 s on 16 vCPUs (AMD EPYC)."]}}